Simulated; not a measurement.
{"formula": "SnW3(PO4)6", "space_group": "P1", "property": "surface energy and band edges", "of": {"face": "(1 -1 1)", "terminations": ["O, with O at 0.84 Å and O at 0.94 Å beneath it as cut", "O, with 2 O at 0.12 Å and O at 1.07 Å beneath it as cut"]}, "method": {"name": "r²SCAN+U (U = 3 eV on W) on a slab", "program": "dft"}, "notes": ["The cut breaks 2.6 W–O (1.99 Å), 1.3 P–O (1.54 Å) and 1.3 Sn–O (2.02 Å) bonds per nm², for the two new faces together.", "The slab's two sides differ, so its energy and stress are their means, and any pair of numbers is in the order of the terminations.", "In the slab, the orbitals that have a U started from the crystal's own filling. The free atoms were slightly shaken. The outer ions' other fillings weren't searched, and one may lie lower.", "The slab is bare and stoichiometric. A learned potential (PET-OMat) chose its cut and starting positions, from which r²SCAN+U relaxed it, with its middle held.", "The values leave out spin–orbit coupling.", "The remaining notes are on the crystal's structure and ground state.", "The gap in r²SCAN+U may be too narrow, but a U on Mo or W can also open a gap in a crystal that is really a metal.", "The magnetic orders were compared without spin–orbit coupling, which is strong on W, and can change which is lowest.", "r²SCAN+U can choose the wrong magnetic order, or give one to a crystal that really has none.", "With a U, an order of the d orbitals can distort a crystal far more than it really does."], "caution": "Some of these results are doubtful; see the notes after them.", "structure": {"cell": {"a": 8.566, "b": 8.582, "c": 8.921, "alpha": 118.7, "beta": 90.19, "gamma": 119.73}, "sites": [["Sn", "1a", 0, 0, 0], ["W", "1a", 0.2922, 0.5876, 0.8714], ["W", "1a", 0.5013, 0.9992, 0.5053], ["W", "1a", 0.7828, 0.5795, 0.3591], ["P", "1a", 0.1051, 0.7911, 0.1826], ["P", "1a", 0.1808, 0.7939, 0.686], ["P", "1a", 0.3916, 0.5062, 0.1889], ["P", "1a", 0.6162, 0.508, 0.6873], ["P", "1a", 0.6749, 0.0721, 0.1796], ["P", "1a", 0.8945, 0.0743, 0.6809], ["O", "1a", 0.0192, 0.6751, 0.5205], ["O", "1a", 0.0891, 0.274, 0.7309], ["O", "1a", 0.1206, 0.968, 0.1692], ["O", "1a", 0.1419, 0.6496, 0.0135], ["O", "1a", 0.1767, 0.9601, 0.8554], ["O", "1a", 0.1854, 0.6267, 0.7033], ["O", "1a", 0.1948, 0.3221, 0.153], ["O", "1a", 0.2626, 0.8986, 0.3502], ["O", "1a", 0.3688, 0.9243, 0.6551], ["O", "1a", 0.3964, 0.5583, 0.0464], ["O", "1a", 0.4482, 0.7078, 0.3734], ["O", "1a", 0.4565, 0.5422, 0.7436], ["O", "1a", 0.4941, 0.9029, 0.016], ["O", "1a", 0.542, 0.4613, 0.1926], ["O", "1a", 0.5501, 0.2879, 0.6485], ["O", "1a", 0.6265, 0.0624, 0.3448], ["O", "1a", 0.6277, 0.5121, 0.5212], ["O", "1a", 0.739, 0.2902, 0.2188], ["O", "1a", 0.7453, 0.1202, 0.6626], ["O", "1a", 0.7992, 0.6759, 0.845], ["O", "1a", 0.8282, 0.0309, 0.1515], ["O", "1a", 0.8614, 0.8857, 0.4995], ["O", "1a", 0.8774, 0.029, 0.8277], ["O", "1a", 0.9148, 0.6399, 0.183]], "relaxed_in": "r²SCAN+U (U = 3 eV on W)", "starting_structure": "a calculated one from the Materials Project", "slab": {"atoms": 68, "thickness_A": 12.3, "surface_cell": {"a": 8.61, "b": 8.93, "gamma": 89.9}}}, "values": {"mean_surface_energy_J_per_m2": null, "ionisation_energy_eV": null, "electron_affinity_eV": null}, "ground_state": {"method": "r²SCAN+U", "program": "dft", "energy_above_hull_meV_per_atom": 5, "magnetic_order": "ferromagnetic"}, "notes_on_the_results": {"notes": ["Those differ slightly, which adds to the error of any difference between the runs, and can by itself fail a check.", "The slab, or the cell that it's set against, may not have kept the crystal's state of spins and orbitals. So its figures are unreliable, and none is given as a value.", "The remaining notes are on the crystal's structure and ground state.", "The crystal's relaxation began in space group R3 with 34 atoms in the primitive cell, and didn't keep that symmetry."], "on_the_method": {"known_error": "None applies, since it gives no value."}}, "run_times": {"this_property": ["The learned potential PET-OMat, first guess at the structure, which DFT may not use (34 atoms): 17 s on 4 vCPUs (AMD EPYC).", "The learned potential PET-OMat, screening and relaxations of candidate slabs, 5 runs: from 3.0 min (at most 96 atoms, 1 face) to 14 min (at most 96 atoms, 7 faces) on 16 vCPUs, summing to 37 min.", "r²SCAN+U single point, 21 runs (spin-polarised): from 28 s (34 atoms, 36 k-points) to 30 min (102 atoms, 49 k-points, cell with vacuum) on 16 vCPUs, summing to 2.8 h.", "r²SCAN+U relaxation in a fixed cell, 11 runs (spin-polarised): from 73 s (34 atoms, 36 k-points, 8 steps) to 35 min (102 atoms, 25 k-points, cell with vacuum, 27 steps) on 16 vCPUs, summing to 75 min.", "r²SCAN+U single point with band energies, 2 runs (spin-polarised): 26 s (34 atoms, 3×3×3 k-mesh, bands at 1 k-point) and 5.9 min (102 atoms, 16 k-points, bands at 20 k-points, cell with vacuum) on 16 vCPUs (AMD EPYC).", "HSE06 single point with band energies, 2 runs (34 atoms, 3×3×3 k-mesh, bands at 5 k-points, spin-polarised): 2.1 to 2.8 min each on 32 vCPUs.", "PBEsol+U single point, 2 runs (34 atoms, 8 k-points, spin-polarised): 33 to 37 s each on 4 vCPUs (AMD EPYC).", "PBEsol+U search for the lowest filling of the orbitals (34 atoms, 8 k-points, spin-polarised, light settings): 6.1 min on 4 vCPUs (AMD EPYC).", "HSE06 single point, unfinished (68 atoms, 4 k-points, spin-polarised, cell with vacuum): 13 h on 16 vCPUs (AMD EPYC).", "r²SCAN+U relaxation in a fixed cell, with its SCF unconverged, 2 runs (68 atoms, 4 k-points, spin-polarised, cell with vacuum): 6.6 min and 19 min (3 steps) on 16 vCPUs (AMD EPYC).", "r²SCAN+U relaxation in a fixed cell, 2 runs (68 atoms, 4 k-points, spin-polarised, cell with vacuum): 88 min (21 steps) and 90 min (22 steps) on 32 vCPUs (AMD EPYC).", "r²SCAN+U relaxation in a fixed cell, 3 runs (68 atoms, spin-polarised, cell with vacuum): from 36 min (4 k-points, 25 steps) to 47 min (25 k-points, 5 steps) on 16 vCPUs (AMD EPYC), summing to 2.0 h.", "r²SCAN+U single point, 3 runs (49 k-points, spin-polarised, cell with vacuum): from 13 min (68 atoms) to 38 min (102 atoms) on 32 vCPUs, summing to 64 min.", "r²SCAN+U single point, 3 runs (102 atoms, 9 k-points, spin-polarised, cell with vacuum): 19 to 26 min each on 16 vCPUs (AMD EPYC), summing to 70 min.", "Together these used 468 vCPU-hours.", "These runs were for 6 cuts of its faces together."]}}